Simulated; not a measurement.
{"formula": "RbK3Pt2As2", "space_group": "Pm", "property": "Bader charges", "method": {"name": "r²SCAN+rVV10, with Bader's analysis of the density", "program": "our DFT code", "known_error": "In our tests on over 100 crystals, our DFT code's and VASP's mean charges of an element differed by 0.01 e in the median, and by about 0.3 e at most, in perchlorates, where our DFT code's match a calculation with all the electrons."}, "notes": ["A Bader charge is not an oxidation state: in a salt it's usually smaller, and in an alloy it also counts how the atoms share the space.", "Our own script averages the atoms' charges, and gives any maximum of the density on a bond between two like atoms of a non-metal or metalloid to those atoms.", "Electrons between the atoms, as in an electride, count as an atom's unless the density has a maximum there.", "The values leave out spin–orbit coupling.", "The remaining notes are on the crystal's structure and ground state.", "r²SCAN+rVV10 can give a metal moments that are too large, or that the real one lacks, and can choose the wrong order."], "caution": "The crystal's structure or ground state is in some doubt; see the notes after the results.", "structure": {"cell": {"a": 6.193, "b": 5.736, "c": 6.357, "beta": 104.59}, "sites": [["Rb", "1a", 0, 0, 0], ["K", "1a", 0.3541, 0, 0.6626], ["K", "1b", 0.0581, 0.5, 0.3441], ["K", "1b", 0.71, 0.5, 0.6833], ["Pt", "2c", 0.5306, 0.2515, 0.1787], ["As", "1a", 0.7803, 0, 0.4353], ["As", "1b", 0.2855, 0.5, 0.9131]], "relaxed_in": "r²SCAN+rVV10", "starting_structure": "a calculated one from the Open Quantum Materials Database"}, "values": {"mean_charges_e": {"Rb": 0.71, "K": 0.75, "Pt": -0.67, "As": -0.81}, "mean_basin_volumes_Å3": {"Rb": 26.4, "K": 21.4, "Pt": 30.5, "As": 33.4}}, "ground_state": {"method": "r²SCAN+rVV10", "program": "our DFT code", "energy_above_hull_meV_per_atom": 4, "magnetic_order": "ferromagnetic", "kind_of_order_is_decided_in_this_method": false}, "notes_on_the_results": {"notes": ["The remaining notes are on the crystal's structure and ground state.", "The magnetic order is undecided, since a rougher run with opposed spins, which are slight within the atomic spheres, ended near or below parallel spins and wasn't followed up."]}, "run_times": {"this_property": ["Our DFT code, r²SCAN+rVV10 single point with Bader charges (8 atoms, 400 k-points, spin-polarised): 85 s on 16 vCPUs (Intel Xeon)."]}}